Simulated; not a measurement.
{"formula": "Nb2FePd", "space_group": "P4/mmm", "property": "orbital make-up of the electronic states", "method": {"name": "r²SCAN, with Löwdin's projections of the states", "program": "our DFT code", "known_error": "In our tests on 61 crystals, our DFT code and VASP agreed within 0.05 eV on a centre and 1 point on a share nine times in ten, but another choice of orbitals often changes a share by 10 to 60% of itself, and typically moves a centre by 0.1 eV, or by 0.3 for an early metal's d and 0.7 for a metal's p."}, "notes": ["Our DFT code projects the states on free atoms' orbitals, made orthogonal by Löwdin's method, and our own script averages over energy, so counts and shares are approximate.", "A shell's centre is the mean energy of the middle 80% of its filled states, over all its element's atoms, and its marks are the means around their 10% and 90% points. Its count includes its share of the bonds, so a formally empty shell has one too.", "Energies are from the Fermi level, and states are counted down to −12 eV, or −17 for Nb 4d. A shell may have gaps between its marks, so its centre is a mean and needn't be a level. Weight in a distant band can pull a mark far out, and the centre too.", "Densities of states are of both spins, and are converged to about 5%, except beside narrow peaks and in dips. Those at the Fermi level are averaged over about 0.1 eV, so beside a steep edge they take in its tail.", "The rest of the states lies in shells that aren't named, such as most elements' outer s, or in no orbital, as between the atoms. Most metals' empty p shells aren't projected on, so their neighbours' counts and shares take in part of that weight.", "The remaining notes are on the crystal's structure and ground state.", "r²SCAN puts the magnetic metals Cr, Fe and Co too low in energy beside many of their compounds, so one that has been made can seem unstable, most of all where that element is among its competing phases.", "r²SCAN can give a metal moments that are too large, or that the real one lacks, and can choose the wrong order."], "values": {"filled_shells": {"Nb 4d": {"electrons_per_atom": 4.3, "centre_eV": -2.39, "lower_mark_eV": -4.7, "upper_mark_eV": -0.5}, "Fe 3d": {"electrons_per_atom": 6.7, "centre_eV": -2.25, "lower_mark_eV": -3.9, "upper_mark_eV": -0.6}, "Pd 4d": {"electrons_per_atom": 9.2, "centre_eV": -3.59, "lower_mark_eV": -4.9, "upper_mark_eV": -1.8}}, "states_at_the_fermi_level_per_eV_per_atom": 0.62, "mean_states_per_eV_per_atom_in_ranges_from_the_fermi_level": {"−1.5 to 0 eV": 0.98, "−0.3 to 0 eV": 0.68, "0 to 0.3 eV": 0.68, "0 to 1.5 eV": 0.85}, "shares_at_the_fermi_level_percent": {"Nb 4d": 57, "Fe 3d": 25, "Pd 4d": 7, "the rest": 11}, "states_at_the_fermi_level_per_eV_per_atom_of_its_element": {"Nb 4d": 0.7, "Fe 3d": 0.61, "Pd 4d": 0.17}}, "structure": {"cell": {"a": 2.883, "c": 7.412}, "sites": [["Nb", "2g", 0, 0, 0.2252], ["Fe", "1c", 0.5, 0.5, 0], ["Pd", "1d", 0.5, 0.5, 0.5]], "relaxed_in": "r²SCAN", "starting_structure": "a calculated one from the Alexandria database"}, "ground_state": {"method": "r²SCAN", "program": "our DFT code", "energy_above_hull_meV_per_atom": 95, "magnetic_order": "ferromagnetic"}, "notes_on_the_results": {"notes": ["Within 1.5 eV of the Fermi level the density of states, per eV and atom and averaged over about 0.1 eV, is highest (1.29) at −0.55 eV. Within 1.5 eV of the Fermi level it is lowest (0.62) at the Fermi level."]}, "run_times": {"this_property": ["Our DFT code, r²SCAN single point with density of states (4 atoms, 720 k-points, 4,761-point k-mesh for the density of states, spin-polarised): 37 s on 4 vCPUs (AMD EPYC)."]}}